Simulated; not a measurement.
{"formula": "KSn2I5", "space_group": "I4/mcm", "property": "shifts of the vibrations at Γ with pressure", "method": {"name": "harmonic modes at Γ, from force constants by displacements in r²SCAN+rVV10, in cells with 2% less and more volume, with the shape and atoms relaxed", "program": "The DFT code, with our own scripts for the modes and their slopes", "known_error": "In our tests on 14 insulators without moments, half of 62 measured slopes, all under 10 cm⁻¹ per GPa, were met within 0.4, and nine in ten within 1.1."}, "notes": ["A Grüneisen parameter is −d ln ν/d ln V, and a slope is that times the frequency over the bulk modulus, both at zero pressure and 0 K.", "A line whose frequency is imaginary or zero is given no shift.", "Under 50 cm⁻¹ neither a Grüneisen parameter nor a slope counts as a value, since a small error in the forces can change them much.", "In our tests, two codes' Grüneisen parameters differed by up to 0.15 for lines above 170 cm⁻¹, and mostly by up to 0.4 for those from 90 to 150, and none under 90 was compared. For a line near 90 cm⁻¹ that pressure softens fast, they were −5.9 and −4.4.", "Polar modes are taken at their transverse frequencies.", "A negative frequency is an imaginary one.", "Wavevectors q are in the reciprocal axes of the conventional cell.", "The values leave out spin–orbit coupling.", "The remaining notes are on the crystal's structure and ground state.", "The gap of a halide in r²SCAN+rVV10 is typically 25 to 35% too narrow, by our tests.", "With spin–orbit coupling a gap in r²SCAN+rVV10 is usually too narrow, so it needn't be nearer the real one than the gap without."], "caution": "Some of these results are doubtful; see the notes after them.", "structure": {"cell": {"a": 8.832, "c": 15.467}, "sites": [["K", "4a", 0, 0, 0.25], ["Sn", "8h", 0.1759, 0.6759, 0], ["I", "4c", 0, 0, 0], ["I", "16l", 0.1588, 0.6588, 0.3603]], "relaxed_in": "r²SCAN+rVV10", "starting_structure": "a calculated one from the Materials Project"}, "values": {"highest_mode_slope_cm-1_per_GPa": null, "highest_mode_gruneisen_parameter": null, "least_gruneisen_parameter_of_modes_from_50_cm-1": null, "modes": [{"frequency_cm-1": -31, "symmetry": "Eu", "allowed_in": "infrared", "gruneisen_parameter": null, "slope_cm-1_per_GPa": null, "kinetic_energy_and_motion": "Sn 74%, I 26%; stretches Sn–I"}, {"frequency_cm-1": 23, "symmetry": "A1u", "allowed_in": "neither Raman nor infrared", "gruneisen_parameter": null, "slope_cm-1_per_GPa": null, "kinetic_energy_and_motion": "I 100%"}, {"frequency_cm-1": 28, "symmetry": "B1u", "allowed_in": "neither Raman nor infrared", "gruneisen_parameter": null, "slope_cm-1_per_GPa": null, "kinetic_energy_and_motion": "Sn 59%, I 41%"}, {"frequency_cm-1": 34, "symmetry": "Eu", "allowed_in": "infrared", "gruneisen_parameter": null, "slope_cm-1_per_GPa": null, "kinetic_energy_and_motion": "I 61%, Sn 36%"}, {"frequency_cm-1": 38, "symmetry": "Eg", "allowed_in": "Raman", "gruneisen_parameter": null, "slope_cm-1_per_GPa": null, "kinetic_energy_and_motion": "Sn 59%, I 36%"}, {"frequency_cm-1": 48, "symmetry": "A2g", "allowed_in": "neither Raman nor infrared", "gruneisen_parameter": null, "slope_cm-1_per_GPa": null, "kinetic_energy_and_motion": "I 70%, K 16%"}, {"frequency_cm-1": 49, "symmetry": "B1g", "allowed_in": "Raman", "gruneisen_parameter": null, "slope_cm-1_per_GPa": null, "kinetic_energy_and_motion": "Sn 95%; stretches Sn–I"}, {"frequency_cm-1": 49, "symmetry": "B1u", "allowed_in": "neither Raman nor infrared", "gruneisen_parameter": null, "slope_cm-1_per_GPa": null, "kinetic_energy_and_motion": "I 80%, Sn 20%"}, {"frequency_cm-1": 51, "symmetry": "A1g", "allowed_in": "Raman", "gruneisen_parameter": null, "slope_cm-1_per_GPa": null, "kinetic_energy_and_motion": "Sn 65%, I 35%"}, {"frequency_cm-1": 52, "symmetry": "Eg", "allowed_in": "Raman", "gruneisen_parameter": null, "slope_cm-1_per_GPa": null, "kinetic_energy_and_motion": "I 91%"}, {"frequency_cm-1": 53, "symmetry": "Eu", "allowed_in": "infrared", "gruneisen_parameter": null, "slope_cm-1_per_GPa": null, "kinetic_energy_and_motion": "I 85%"}, {"frequency_cm-1": 54, "symmetry": "A2u", "allowed_in": "infrared", "gruneisen_parameter": null, "slope_cm-1_per_GPa": null, "kinetic_energy_and_motion": "I 99%"}, {"frequency_cm-1": 57, "symmetry": "B2u", "allowed_in": "neither Raman nor infrared", "gruneisen_parameter": null, "slope_cm-1_per_GPa": null, "kinetic_energy_and_motion": "I 100%"}, {"frequency_cm-1": 59, "symmetry": "Eg", "allowed_in": "Raman", "gruneisen_parameter": null, "slope_cm-1_per_GPa": null, "kinetic_energy_and_motion": "I 99%"}, {"frequency_cm-1": 60, "symmetry": "B1g", "allowed_in": "Raman", "gruneisen_parameter": null, "slope_cm-1_per_GPa": null, "kinetic_energy_and_motion": "I 95%"}, {"frequency_cm-1": 64, "symmetry": "B2g", "allowed_in": "Raman", "gruneisen_parameter": null, "slope_cm-1_per_GPa": null, "kinetic_energy_and_motion": "I 57%, Sn 43%"}, {"frequency_cm-1": 66, "symmetry": "A2u", "allowed_in": "infrared", "gruneisen_parameter": null, "slope_cm-1_per_GPa": null, "kinetic_energy_and_motion": "I 77%, Sn 21%"}, {"frequency_cm-1": 70, "symmetry": "A1g", "allowed_in": "Raman", "gruneisen_parameter": null, "slope_cm-1_per_GPa": null, "kinetic_energy_and_motion": "I 88%"}, {"frequency_cm-1": 71, "symmetry": "B2g", "allowed_in": "Raman", "gruneisen_parameter": null, "slope_cm-1_per_GPa": null, "kinetic_energy_and_motion": "I 99%"}, {"frequency_cm-1": 75, "symmetry": "A2u", "allowed_in": "infrared", "gruneisen_parameter": null, "slope_cm-1_per_GPa": null, "kinetic_energy_and_motion": "K 89%"}, {"frequency_cm-1": 75, "symmetry": "Eu", "allowed_in": "infrared", "gruneisen_parameter": null, "slope_cm-1_per_GPa": null, "kinetic_energy_and_motion": "K 49%, I 44%"}, {"frequency_cm-1": 77, "symmetry": "A2g", "allowed_in": "neither Raman nor infrared", "gruneisen_parameter": null, "slope_cm-1_per_GPa": null, "kinetic_energy_and_motion": "K 74%, I 23%"}, {"frequency_cm-1": 80, "symmetry": "A1u", "allowed_in": "neither Raman nor infrared", "gruneisen_parameter": null, "slope_cm-1_per_GPa": null, "kinetic_energy_and_motion": "I 100%"}, {"frequency_cm-1": 81, "symmetry": "Eu", "allowed_in": "infrared", "gruneisen_parameter": null, "slope_cm-1_per_GPa": null, "kinetic_energy_and_motion": "I 63%, K 31%"}, {"frequency_cm-1": 83, "symmetry": "Eg", "allowed_in": "Raman", "gruneisen_parameter": null, "slope_cm-1_per_GPa": null, "kinetic_energy_and_motion": "K 80%, I 20%"}, {"frequency_cm-1": 98, "symmetry": "A2g", "allowed_in": "neither Raman nor infrared", "gruneisen_parameter": null, "slope_cm-1_per_GPa": null, "kinetic_energy_and_motion": "Sn 84%; stretches Sn–I"}, {"frequency_cm-1": 98, "symmetry": "Eu", "allowed_in": "infrared", "gruneisen_parameter": null, "slope_cm-1_per_GPa": null, "kinetic_energy_and_motion": "I 82%; stretches Sn–I"}, {"frequency_cm-1": 106, "symmetry": "B1u", "allowed_in": "neither Raman nor infrared", "gruneisen_parameter": null, "slope_cm-1_per_GPa": null, "kinetic_energy_and_motion": "I 79%, Sn 21%; stretches Sn–I"}, {"frequency_cm-1": 114, "symmetry": "Eg", "allowed_in": "Raman", "gruneisen_parameter": null, "slope_cm-1_per_GPa": null, "kinetic_energy_and_motion": "I 53%, Sn 40%; stretches Sn–I"}, {"frequency_cm-1": 116, "symmetry": "A1g", "allowed_in": "Raman", "gruneisen_parameter": null, "slope_cm-1_per_GPa": null, "kinetic_energy_and_motion": "I 76%, Sn 24%; stretches Sn–I"}, {"frequency_cm-1": 119, "symmetry": "Eu", "allowed_in": "infrared", "gruneisen_parameter": null, "slope_cm-1_per_GPa": null, "kinetic_energy_and_motion": "I 70%, Sn 29%; stretches Sn–I"}, {"frequency_cm-1": 135, "symmetry": "A2u", "allowed_in": "infrared", "gruneisen_parameter": null, "slope_cm-1_per_GPa": null, "kinetic_energy_and_motion": "Sn 53%, I 44%; stretches Sn–I"}, {"frequency_cm-1": 141, "symmetry": "B2g", "allowed_in": "Raman", "gruneisen_parameter": null, "slope_cm-1_per_GPa": null, "kinetic_energy_and_motion": "Sn 56%, I 44%; stretches Sn–I"}], "bulk_modulus_GPa": 14, "percent_change_of_axes_for_1_percent_of_volume": {"a": 0.3, "c": 0.4}}, "ground_state": {"method": "r²SCAN+rVV10", "program": "dft", "energy_above_hull_meV_per_atom": 4, "magnetic_order": "none"}, "notes_on_the_results": {"notes": ["An imaginary frequency means that in r²SCAN+rVV10 the crystal would distort along that vibration. Moving the atoms along the vibration at 31i cm⁻¹ would lower the space group to Ima2 or Fmm2, or further, depending on how its components are combined.", "No shift counts as a value, since the structure is unstable as calculated.", "Its harmonic spectrum, by frozen waves, has a mode of 34i cm⁻¹ at q = (1/2, 1/2, 0), so the crystal may distort at 0 K, and all of this is for the undistorted structure."]}, "run_times": {"this_property": ["r²SCAN+rVV10 relaxation in a fixed cell, 5 runs (16 atoms, 75 k-points): from 10 s (1 step) to 23 s (4 steps) on 16 vCPUs (AMD EPYC), summing to 78 s.", "r²SCAN+rVV10 finite-difference Γ-point phonons with their ground state, 3 runs (16 atoms, 3×3×3 k-mesh): 96 s to 2.9 min each on 16 vCPUs (Intel Xeon), summing to 6.1 min.", "Together these used 2.0 vCPU-hours."]}}